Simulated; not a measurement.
{"formula": "Y2PdGe6", "space_group": "Amm2", "property": "optical response and colour of a metal", "method": {"name": "r²SCAN", "program": "dft", "known_error": "In our tests on 21 metals, its reflectance near 633 nm missed the measured one by 4 percentage points in the median, but by 19 to 28 in copper, TiN and AuAl₂, and in an earlier test by 38 in VN."}, "notes": ["The spectrum is that of independent particles, without local fields or spin–orbit coupling. The free electrons' damping isn't calculated, but taken as 0.1 eV. The transitions between bands are smeared by 0.1 eV, and their lifetimes, which would smooth peaks and dips, are left out.", "A reflectance is a flat surface's at normal incidence, and the colour is that of its mirror reflection in daylight. They and ε are means over polarisations. The film is free-standing and has that mean ε, and the sunlight is AM1.5G. The sphere is far smaller than the wavelength, and a value for a range is a mean over photon energy.", "The lowest plasmon is taken as the first energy at which ε₁ rises through zero with an ε₂ under 2, or under 5 if that zero is sharp. The strongest peak of energy loss can lie far higher. Over 8 eV ε₁ often grazes zero, so the plasmon can be many eV wide, and another zero could have counted. Its energy hasn't been tested against measurement."], "caution": "The crystal's structure or ground state is in some doubt; see the notes after the results.", "structure": {"cell": {"a": 4.091, "b": 4.019, "c": 21.913}, "sites": [["Y", "2a", 0, 0, 0], ["Y", "2a", 0, 0, 0.3364], ["Pd", "2b", 0.5, 0, 0.5577], ["Ge", "2a", 0, 0, 0.6218], ["Ge", "2a", 0, 0, 0.7343], ["Ge", "2b", 0.5, 0, 0.123], ["Ge", "2b", 0.5, 0, 0.2359], ["Ge", "2b", 0.5, 0, 0.4476], ["Ge", "2b", 0.5, 0, 0.8779]], "relaxed_in": "r²SCAN", "starting_structure": "a calculated one from the Materials Project"}, "values": {"unscreened_plasma_energy_of_free_electrons_eV": 4.08, "least_unscreened_plasma_energy_over_polarisations_eV": 2.4, "polarisation_of_plasmon_and_onset": "along b", "lowest_plasmon_eV": 15.49, "interband_onset_eV": null, "reflectance_percent": {"450 nm": 56, "550 nm": 59, "633 nm": 61, "650 nm": 61}, "permittivity_at_633_nm": {"ε1": -3.1, "ε2": 22}, "interband_ε2": {"0.5 eV": 64, "0.75 eV": 55, "1 eV": 41, "1.25 eV": 33, "1.5 eV": 30, "2 eV": 21, "3 eV": 16, "5 eV": 8.0}, "plasmonic_quality_−ε1/ε2_at_633_nm": 0.14, "colour_CIELAB": {"L*": 81, "a*": 0, "b*": 3, "C*": 3}, "sunlight_absorbed_by_an_opaque_piece_percent": 38, "daylight_through_a_10_nm_film_percent": 22, "width_of_hyperbolic_range_eV": 0.0, "absorption_of_a_small_sphere_in_water_um2_per_um3": {"400 to 700 nm": 14, "700 to 1350 nm": 3.9}, "mean_interband_ε2_from_800_to_2500_nm": 44}, "ground_state": {"method": "r²SCAN", "program": "dft", "energy_above_hull_meV_per_atom": 85, "magnetic_order": "none"}, "notes_on_the_results": {"notes": ["The free electrons' plasma energy is 4.08 eV (4.4 along a, 5.0 along b and 2.4 along c). The plasmon is given for light polarised along b, where the crystal conducts best. With the transitions between bands, the lowest plasmon lies at 15.49 eV, where that polarisation's ε₁ rises through zero and ε₂, with the free electrons' part, is 0.41.", "For light polarised along b, the ε₂ of the transitions between bands is already over 1 at 0.3 eV, the lowest energy that is looked at, so no onset is given. A clear window, in which it stays under 1 just above the plasmon, is looked for only where the plasmon lies under 5 eV.", "At 633 nm, by axis, ε is −11 + 24i along a, −12 + 22i along b and 13 + 20i along c. Depending on the polarisation, it reflects 66% along a, 67% along b and 49% along c, a contrast of 18 points.", "The absorption of a small sphere of it in water has no strong, clear peak between 0.5 and 5 eV, but rises to 65 μm² per μm³ by 5 eV. The sphere's plasmon needs ε₁ near −3.5 and a small ε₂.", "From 0.32 eV to 3.36 eV, ε₁ is negative for one polarisation and positive for another. But to count as hyperbolic it has to be larger in size than ε₂ in both, and no such range is 0.05 eV wide. Within that stretch it comes nearest at 2.34 eV, where ε is −10 + 17i along a, −7.1 + 16i along b and 13 + 22i along c.", "The remaining notes are on the crystal's structure and ground state.", "The crystal lies 85 meV per atom above another structure of this formula, one built by analogy with a form of Dy₂PdGe₆, in space group Cmce."]}, "run_times": {"this_property": ["r²SCAN single point with independent-particle optics (9 atoms, 432 k-points, 131 bands, k·p interpolation between the k-points): 3.6 min on 4 vCPUs (Intel Xeon)."]}}